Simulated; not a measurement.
{"formula": "WN", "space_group": "Pm-3m", "property": "surface energy and work function", "of": {"face": "(1 0 0)", "terminations": ["W2N, with WN2 at 2.05 Å beneath it as cut", "WN2, with W2N at 2.05 Å beneath it as cut"]}, "method": {"name": "r²SCAN on a slab", "program": "dft", "known_error": "In our r²SCAN tests, work functions were 0.2 eV too low on average and up to 0.7 (37 faces of 16 crystals), and five elements' mean surface energies within 21% of measurement; compounds' are untested."}, "notes": ["The surface stress is rough: in our test on one face of a metal, it went from 0.8 to 1.9 N/m with the mesh and the thickness.", "The cut breaks 23.8 W–W (2.90 Å) and 11.9 W–N (2.05 Å) bonds per nm², for the two new faces together.", "The slab's two sides differ, so its energy and stress are their means, and any pair of numbers is in the order of the terminations.", "The slab is bare and stoichiometric. A learned potential (PET-OMat) chose its cut and starting positions, from which r²SCAN relaxed it, with its middle held. A reconstruction may have been missed, and no other thickness was tried.", "The values leave out spin–orbit coupling."], "structure": {"cell": {"a": 4.101}, "sites": [["W", "3c", 0, 0.5, 0.5], ["N", "3d", 0.5, 0, 0]], "relaxed_in": "r²SCAN", "starting_structure": "a calculated one from the Open Quantum Materials Database", "slab": {"atoms": 24, "thickness_A": 16.4, "surface_cell": {"a": 4.1, "b": 4.1, "gamma": 90.0}}}, "values": {"mean_surface_energy_J_per_m2": 2.21, "work_function_eV": [3.38, 4.68], "mean_tensile_surface_stress_averaged_over_directions_N_per_m": 4.6, "outer_atoms_move_out_from_slab_middle_A": [{"W": -0.08, "N": 0.36}, {"W": -0.09, "N": 0.02}]}, "measured": ["Measured on WN (phase not stated): work function 5 eV.", "Measured on WN (phase not stated): work function 5 eV (capacitor top electrode material)."], "ground_state": {"method": "r²SCAN", "program": "dft", "energy_above_hull_meV_per_atom": 0, "magnetic_order": "none"}, "run_times": {"this_property": ["The learned potential PET-OMat, first guess at the structure, which DFT may not use (6 atoms): 9 s on 4 vCPUs (AMD EPYC).", "The learned potential PET-OMat, screening and relaxations of candidate slabs, 3 runs (at most 112 atoms): from 39 s (1 face) to 2.3 min (7 faces) on 16 vCPUs, summing to 3.8 min.", "r²SCAN relaxation in a fixed cell, 3 runs (cell with vacuum): from 14 s (24 atoms, 81 k-points, 6 steps) to 2.7 min (60 atoms, 28 k-points, 9 steps) on 16 vCPUs (AMD EPYC), summing to 3.8 min.", "r²SCAN single point, 4 runs: from 16 s (24 atoms, 196 k-points, cell with vacuum) to 1.9 min (60 atoms, 60 k-points, cell with vacuum) on 16 vCPUs (AMD EPYC), summing to 3.8 min.", "r²SCAN single point, 2 runs (6 atoms): 19 s (3,136 k-points) and 41 s (3,220 k-points) on 4 vCPUs (AMD EPYC).", "Together these used 3.1 vCPU-hours.", "These runs were for 3 cuts of its faces together."]}}